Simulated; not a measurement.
{"formula": "Y2ZrInN", "space_group": "P4/mmm", "property": "magnetic moments under pressure", "method": {"name": "r²SCAN, from cells of slightly less and more volume with the shape and atoms relaxed, at 0 K", "program": "dft", "known_error": "In our tests of r²SCAN on three strongly magnetic metals, the net moment's fall with pressure was within 12% of the measured one in two of them, but three times too small in YFe₂, and in 29 crystals whose d ln m/d ln V was 1 or more, another meta-GGA found no magnetic order in half, and typically differed by a factor of two in the rest."}, "notes": ["The remaining notes are on the crystal's structure and ground state.", "r²SCAN can give a metal moments that are too large, or that the real one lacks, and can choose the wrong order."], "structure": {"cell": {"a": 4.839, "c": 4.474}, "sites": [["Y", "2e", 0, 0.5, 0.5], ["Zr", "1a", 0, 0, 0], ["In", "1c", 0.5, 0.5, 0], ["N", "1b", 0, 0, 0.5]], "relaxed_in": "r²SCAN", "starting_structure": "a calculated one from the Alexandria database"}, "values": {"log_moment_slope_with_log_volume": 2.46, "hydrostatic_bulk_modulus_GPa": 99.7}, "ground_state": {"method": "r²SCAN", "program": "dft", "energy_above_hull_meV_per_atom": 65, "magnetic_order": "antiferromagnetic"}, "notes_on_the_results": {"notes": ["With 2% less and more volume (steps of 0.02 in ln V), and the shape and atoms relaxed, in the same magnetic order, the pressure changes by +2.07 and −1.91 GPa, which is a bulk modulus of 99.7 GPa. Each 1% of volume changes a by 0.42% and c by 0.17%.", "The integral of the spin density's size, which is 0.14 μB per atom, changes by −4.97% when squeezed and by +4.88% when stretched, so d ln m/d ln V is 2.46."]}, "run_times": {"this_property": ["r²SCAN relaxation in a fixed cell, 7 runs (10 atoms, 400 k-points, spin-polarised, 1 step): 9 to 24 s each on 16 vCPUs, summing to 99 s."]}}